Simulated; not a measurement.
{"series": "an adatom's exchange into the top layer, as the top layers change (dopant: Bi; crystal: Si; face: (001)-2×1; cover: none)", "what_changes": "the top layers", "about": "These values are gathered from the members' own records, and the series may have further members that aren't given here. A pair of members is compared in the methods that have both. The methods disagree on it if two put it in opposite orders, each by more than any stated margin, and it's otherwise too close to tell if one is within that margin. Signs are counted likewise. A percentage is null where the mean size is within the margin. Agreement between methods doesn't show that they're right.", "quantities": [{"quantity": "the barrier from the lowest earlier minimum on the surface to the saddle, in eV"}, {"quantity": "the largest rise on the whole way from the reactants to the products, any desorption included, in eV"}, {"quantity": "the reaction energy, in eV", "methods_and_checks": ["Plane-wave PAW DFT on slabs in the DFT code, with no zero-point terms. A learned potential proposed the structures, r²SCAN+rVV10 converged them, and any other method is a single point on those. This sort of step hasn't been checked against measurements. Where 17 of our saddles' energies from the gas were set against experiments, mostly for small molecules on silicon and metals, r²SCAN+rVV10 was off by 0.38 eV on average (70% of their mean size), and too low in 16. On the same structures the error was 0.30 eV (55%) in rev-vdW-DF2, 0.28 eV (51%) in RPBE. RPBE has no dispersion term, so can put a state that dispersion binds, as it does a large adsorbed molecule, far too high. The methods' agreement is therefore also counted without it."], "members": [{"member": "the crystal's own", "note": "Its own record lists a doubt. ", "r²SCAN+rVV10": -0.12, "HSE06-D3(BJ)": -0.17, "rev-vdW-DF2": -0.13, "RPBE": 0.08}, {"member": "with its top layer of As", "r²SCAN+rVV10": 0.24, "HSE06-D3(BJ)": 0.18, "rev-vdW-DF2": 0.22, "RPBE": 0.26}, {"member": "with its top layer of Ge", "r²SCAN+rVV10": -0.24, "HSE06-D3(BJ)": -0.23, "rev-vdW-DF2": -0.3, "RPBE": -0.3}, {"member": "with its top layer of Sb", "note": "Its own record lists a doubt. ", "r²SCAN+rVV10": 0.21, "HSE06-D3(BJ)": 0.2, "rev-vdW-DF2": 0.2, "RPBE": 0.22}], "agreement": {"margin": 0.03, "all methods but RPBE": {"on_each_member's_sign": {"agree": 4, "disagree": 0}, "on_each_pair's_order": {"agree": 5, "disagree": 0, "too_close_to_tell": 1}}, "all methods": {"on_each_member's_sign": {"agree": 3, "disagree": 1}, "on_each_pair's_order": {"agree": 5, "disagree": 0, "too_close_to_tell": 1}}, "HSE06-D3(BJ) against r²SCAN+rVV10": {"on_each_member's_sign": {"agree": 4, "disagree": 0}, "on_each_pair's_order": {"agree": 5, "disagree": 0, "too_close_to_tell": 1}, "mean_difference": -0.0275, "mean_absolute_difference_as_percent_of_the_mean_size": 16.0, "mean_absolute_difference_in_changes_between_members_as_percent_of_their_mean_size": 14.1}, "rev-vdW-DF2 against r²SCAN+rVV10": {"on_each_member's_sign": {"agree": 4, "disagree": 0}, "on_each_pair's_order": {"agree": 5, "disagree": 0, "too_close_to_tell": 1}, "mean_difference": -0.025, "mean_absolute_difference_as_percent_of_the_mean_size": 12.3, "mean_absolute_difference_in_changes_between_members_as_percent_of_their_mean_size": 9.0}, "RPBE against r²SCAN+rVV10": {"on_each_member's_sign": {"agree": 3, "disagree": 1}, "on_each_pair's_order": {"agree": 5, "disagree": 0, "too_close_to_tell": 1}, "mean_difference": 0.0425, "mean_absolute_difference_as_percent_of_the_mean_size": 35.8, "mean_absolute_difference_in_changes_between_members_as_percent_of_their_mean_size": 44.6}}}]}